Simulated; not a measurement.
{"formula": "RhAl", "space_group": "Pm-3m", "property": "relaxed structure and ground state", "method": {"name": "r²SCAN0", "program": "dft", "in_general": "The crystal is relaxed with density functional theory in a plane-wave PAW code, using r²SCAN0, a hybrid of r²SCAN with a quarter of exact exchange, with spin. DFT starts from a learned potential's guess (PET-MAD or PET-OMat) where that lies near the starting structure, and from the starting structure too where the guess goes far. A few collinear magnetic orders are tried wherever a moment survives, and the relaxation keeps the starting symmetry unless such an order lowers it. All this is at 0 K, for perfectly ordered crystals, without zero-point energy, spin–orbit coupling, a Hubbard U or long-range dispersion forces. Here r²SCAN relaxes each crystal first and searches its magnetic orders. r²SCAN0 then relaxes it again on a coarser k-mesh, and its energy is corrected to the usual mesh by the change that r²SCAN shows between the two. In HSE06, where we tested it, that leaves an error of about 2 meV per atom in an insulator, and up to 20 in a metal. Where both functionals give a crystal no moments and a gap of over 0.15 eV, and r²SCAN shows that the coarser mesh displaces its structure, that is corrected in the same way."}, "notes": ["r²SCAN0 began from r²SCAN's result, and ran on a coarser k-mesh. Its energy is corrected to the usual mesh by the change that r²SCAN shows between the two, which in a metal leaves it uncertain by 5 to 20 meV per atom."], "structure": {"cell": {"a": 2.954}, "sites": [["Rh", "1a", 0, 0, 0], ["Al", "1b", 0.5, 0.5, 0.5]], "relaxed_in": "r²SCAN0", "starting_structure": "a calculated one from the Materials Project", "before_relaxation": {"space_group": "Pm-3m", "cell": {"a": 2.977}, "sites": [["Rh", "1a", 0, 0, 0], ["Al", "1b", 0.5, 0.5, 0.5]]}}, "values": {"volume_Å3_per_atom": 12.89, "density_g_per_cm3": 8.36, "formation_energy_eV_per_atom": -1.5, "band_gap_eV": 0.0, "magnetic_order": "none"}, "notes_on_the_results": {"notes": ["Relaxed RhAl: space group Pm-3m, 2 atoms in the primitive cell, 12.89 Å³ per atom, 8.36 g/cm³", "Neighbours: Rh has 8 Al at 2.56 Å and 6 Rh at 2.95 Å. Al has 8 Rh at 2.56 Å and 6 Al at 2.95 Å.", "Formation energy: −1.500 eV per atom, from fcc Rh (space group Fm-3m) and fcc Al (space group Fm-3m).", "Magnetism: no moments. No lower state with moments came from a search in r²SCAN, or from a start with high spins in r²SCAN0.", "r²SCAN had relaxed the crystal to 13.20 Å³ per atom.", "Band gap (r²SCAN0): none, so it is a metal."]}, "run_times": {"this_calculation": ["r²SCAN single point, 6 runs (2 atoms): from 2 s (2,048 k-points, light settings) to 9 s (8,788 k-points) on 4 vCPUs, summing to 34 s.", "r²SCAN relaxation, 2 runs (2 atoms): 4 s (8,788 k-points, 4 steps) and 5 s (3,456 k-points, 5 steps) on 4 vCPUs.", "r²SCAN0 single point, 3 runs (2 atoms, 13×13×13 k-mesh): from 32 s to 1.9 min (spin-polarised) on 16 vCPUs (AMD EPYC), summing to 3.3 min.", "r²SCAN0 relaxation (2 atoms, 13×13×13 k-mesh, 4 steps): 2.1 min on 16 vCPUs (AMD EPYC).", "Together these used 90 vCPU-minutes."]}}